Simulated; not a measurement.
{"defect": "N in place of O", "place": "1.1 Å into the amorphous Al₂O₃ from interface 1, the Ga face, (0001), of GaN under Al₂O₃", "stack": "Al₂O₃ on GaN(0001)", "series": ["N on the O site of amorphous Al₂O₃ in a stack of Al₂O₃ on GaN(0001), by its depth at interface 1, the Ga face, (0001), of GaN under Al₂O₃"], "model": "The clean cell has 285 atoms and is 11.5 × 11.5 Å in the plane. It repeats 13 Å of GaN and 11 Å of amorphous Al₂O₃, with no vacuum. The cell is a periodic stack of 13 Å of GaN(0001), at its own r²SCAN lattice in the plane, and 11 Å of amorphous Al₂O₃, of about 3.2 g/cm³. The channel's two faces have 14 Ga–O, 12 N–Al, 3 N–H and 1 Ga–H bonds. The film has just enough oxygen to close every shell. The learned potentials NEP89 and PET-MAD melted the film and cooled it over about 110 ps, with restraints that kept the faces' chosen bonds, the layers and a small dipole, and hindered its crystallising. It was chosen from several such quenches for a clean gap and a weak field in the channel, in r²SCAN. r²SCAN made and undid 24 defects in it, to let it settle, and relaxed its atoms and its period. A real interface has many local structures, and this is only one model. The disorder of so small a cell leaves a built-in field of about 0.9 V/nm in the film, in HSE06, which shifts its levels with depth. The Al₂O₃ has partly ordered, following the crystal, with its O in five planes, so it is no true glass, though its band edges are taken as the glass's.", "method": "Plane-wave PAW DFT in our DFT code, with waves that fade out about a cutoff of 510 eV and end at 561, the one k-point (¼, ¼, ¼) and 0.01 eV of Gaussian smearing. The meta-GGA r²SCAN and the screened hybrid HSE06 each relaxed all the atoms, at a fixed lattice. The learned potential PET-MAD, which knows no charge, relaxed 50 starts near this site and proposed 12 forms. Rough neutral single points, and then the relaxed states' orbitals, suggested which charges could be stable with the Fermi level between about -0.5 and 4.8 eV on HSE06's scale below. No charge past ±4 was tried, nor past ±2 in a cell that differs from the clean one only by an O atom or an added H. This case is an exception, as its search went on to +5. r²SCAN relaxed the likeliest forms, and some that were built by rule, with the charge +5, +4, +3, +2, +1, 0 or −1. In each charge that it held, it also relaxed any new form among the lowest two that another learned potential found from those forms and 32 or more distortions. That search had two rounds, whose starts and forms are counted together, repeats included. The second had more and other distortions, and handed up to twice as many forms to r²SCAN. At the last, one or more charges were also relaxed from the next charge's atoms. In the end, in the model of the images, one Gaussian and its dipole were replaced, unless that gave a lower energy, by three Gaussian charges of either sign, at the defect's centre and 4 Å above and below it, which add up to its own and are fitted to the far atoms' potential. The forms were then ranked again. HSE06 relaxed the lowest of them and further starts, with the charge +5, +4, +3, +2, +1, 0 or −1. Each charge's lowest state was then solved again, in every functional, with a free spin and a search for lower electronic states. A charge counts only if it stays at the defect. Its periodic images are removed by this study's own solution of Komsa and Pasquarello's model, with a Gaussian charge and a fitted dipole between layers of calculated permittivity, lined up at the far atoms. As a check, HSE06 relaxed each state again in a cell of twice the area, without that search. A layer's band edges are calculated apart, in the same functional on a k-mesh, and lined up by the potential at its inner atoms. They are the bulk material's, and lack a thin layer's confinement, though a monolayer's are those of the lone sheet. A crystal's have r²SCAN's shift from spin–orbit coupling, which nothing else has, and a glass's lie in the tails of its bands. No energy has vibrations or temperature.", "known_errors": "Against 10 measured levels of dangling bonds at Si and SiC under SiO₂, HSE06 was 0.58 eV off on average (28% of the gap). That failed our check, as it did no better between like cases than predicting no change. On Si its +1/0 levels were on average 0.31 eV too low (28%), and its 0/−1 levels 0.13 eV too high (12%). On SiC those of a C adatom over a second-layer C, which may not be the measured centre, were 2.01 eV too high (62%). On the hollow site, which was tried afterwards, its +1/0 level was 0.43 eV too low (13%), and its 0/−1 level 0.92 eV too high (28%). Against 46 measured levels of main-group defects in bulk crystals, placed in the middle of such stacks' channels, HSE06 gave a value for 43, and was 0.13 eV off on average (7% of the gap). That missed our marks, but beat predicting no change between like cases. Against 24 measured levels of transition metals placed likewise, HSE06 was 0.18 eV off on average (13% of the gap). That passed our check. Against 9 measured levels in insulators, which are less surely assigned, HSE06 gave a value for 7, and was 0.54 eV off on average (8% of the insulator's calculated gap), mostly too low. That missed our marks, but beat predicting no change between like cases. Against 36 measured valence offsets at insulators, HSE06 was 0.73 eV off on average (36% of their size), mostly too low. That missed our marks, but beat predicting no change between like cases. HSE06's isotropic hyperfine couplings were a median of 22% from 9 measured ones. That missed our marks, but beat predicting no change between like cases. This stack's HSE06 barrier for holes from GaN into amorphous Al₂O₃, at its (0001) face, is 0.65 eV (60%) under the median of 5 laboratories' measurements, which span 1.4 eV. This stack's HSE06 barrier for holes from GaN into amorphous Al₂O₃, at its (000-1) face, is 0.56 eV (28%) under one laboratory's measurement. This stack's HSE06 barrier for electrons from GaN into amorphous Al₂O₃, at its (0001) face, is 0.40 eV (18%) under one laboratory's measurement. A 4×4 k-mesh moved r²SCAN's formation energies of seven defects by up to 0.03 eV (about 1%) in a stack on Si that is 12 Å wide, and a Si vacancy's by 0.18 eV (about 5%) in one of 11 Å. The search for forms had one round unless the method says two, and it can miss a lower one, above all in a glass. After one round, a harder search put some charge over 0.1 eV lower in r²SCAN in 18 of 70 random defects, by 0.55 eV on average (19% of those formation energies) and up to 1.3. After two, a third round did so in 8 of 50 others, by 0.47 eV on average (23% of those formation energies) and up to 1.0. A state with fewer than two unpaired electrons had our DFT code's light search for lower electronic states, and its standard one lowered none of 180 such states. In 139 defects, VASP's r²SCAN levels on the same structures differed by 0.02 eV on average (0.8% of the first layer's HSE06 gap).", "notes": ["In HSE06 these atoms have left their sites in the clean stack, by up to 3.0 Å: in charge +5 and +4, O153, O267 and Al276; in charge +3, O267. The energies and levels of such a charge include that rearrangement.", "In charge +3 the atoms ended in different forms in HSE06 and r²SCAN, so part of their difference is one of structure.", "In a cell of twice the area, charge +3 relaxed to other bonds, which is part of its change there.", "The defect may have further levels in its own layer's wider gap, since a charge whose orbital lies in the bands of GaN can't be kept on it here.", "A level within about 1 eV of an edge of amorphous Al₂O₃ may be that of a carrier which the glass traps by itself, beside the defect.", "In charge +2 it lies 2.3 Å into the amorphous Al₂O₃ from interface 1, the Ga face, (0001), of GaN under Al₂O₃.", "In charge +1 it lies 2.3 Å into the amorphous Al₂O₃ from interface 1, the Ga face, (0001), of GaN under Al₂O₃.", "At a level outside the gap of GaN, one of the two charges would in time give its carrier to those bands. It stays at the defect here, since this thin cell's gap is wider or its own atoms hold it.", "In r²SCAN charge +3 has another spin than in HSE06.", "In the cell of twice the area, the stack rearranged far from the defect in charge +5, so that gives no check."], "conventions": "Edges, levels and orbitals count from each functional's own valence edge of GaN, where that layer comes nearest to the defect. A formation energy has the Fermi level there, and exchanges atoms with N₂ molecules and O₂ molecules. Atoms keep their numbers in the clean stack. The near atoms' places count from the defect's centre, with z across the layers. Each is at its periodic image nearest that, so a bond may cross the cell's edge. An IAO charge is an atom's charge in our DFT code's intrinsic atomic orbitals. A distortion includes any shift of whole layers against each other, which so small a cell can exaggerate.", "the_site_in_the_clean_stack_in_HSE06": {"atoms": [{"atom": "O154", "bonds_angstrom": ["Al 1.775", "Ga 1.952", "Al 1.982"], "bond_angles_degrees": [110.2, 124.3, 124.9], "iao_charge": -0.82}]}, "band_edges_eV": {"HSE06": {"GaN": {"valence": 0.0, "conduction": 3.21}, "amorphous Al₂O₃": {"valence": -0.54, "conduction": 4.9}}, "HISS": {"GaN": {"valence": 0.0, "conduction": 4.06}, "amorphous Al₂O₃": {"valence": -0.78, "conduction": 5.73}}, "TASK": {"GaN": {"valence": 0.0, "conduction": 3.11}, "amorphous Al₂O₃": {"valence": -0.39, "conduction": 5.73}}, "r²SCAN": {"GaN": {"valence": 0.0, "conduction": 2.36}, "amorphous Al₂O₃": {"valence": -0.27, "conduction": 4.11}}, "G₀W₀ from HSE06, in the bulk crystal, on HSE06's scale, with no like correction to the defect's levels": {"known_error": "G₀W₀'s edges aren't shown to be better than the hybrids'.", "GaN": {"valence": -0.8, "conduction": 3.11}}}, "lowest held charges as the Fermi level rises through the gap of GaN": {"HSE06": ["+5", "0", "−1"], "HISS": ["+5", "0", "−1"], "TASK": ["0", "−1"], "r²SCAN": ["0", "−1"]}, "charge_transition_levels": [{"charges": "+5/+4", "against GaN": {"in the gap": ["HSE06", "HISS", "TASK", "r²SCAN"]}, "in_HSE06": {"both_charges_can_be_the_lowest": false, "note": "The two charges differ in their bonds, so the distortion and any relaxation energy include that rebonding, which may have a barrier.", "from the edges of GaN, eV": {"under_conduction": 2.43}, "from the edges of amorphous Al₂O₃, eV": {"over_valence": 1.33, "under_conduction": 4.11}, "at the fixed atoms of charge +5": {"vertical_level_eV": 2.55, "relaxation_energy_eV": 1.77}, "at the fixed atoms of charge +4": {"vertical_level_eV": -1.02, "relaxation_energy_eV": 1.81}}}, {"charges": "+5/0", "eV": {"HSE06": 0.33, "HISS": 0.71, "TASK": -0.5, "r²SCAN": -0.37}, "against GaN": {"in the gap": ["HSE06", "HISS"], "under the valence edge": ["TASK", "r²SCAN"]}, "in_HSE06": {"both_charges_can_be_the_lowest": true, "note": "The two charges differ in their bonds, so the distortion and any relaxation energy include that rebonding, which may have a barrier.", "from the edges of GaN, eV": {"over_valence": 0.33, "under_conduction": 2.88}, "from the edges of amorphous Al₂O₃, eV": {"over_valence": 0.87, "under_conduction": 4.57}}}, {"charges": "+4/+3", "eV": {"HISS": 1.21, "TASK": -0.38, "r²SCAN": 1.79}, "against GaN": {"in the gap": ["HSE06", "HISS", "r²SCAN"], "under the valence edge": ["TASK"]}, "in_HSE06": {"both_charges_can_be_the_lowest": false, "mass_weighted_distortion_angstrom_root_u": 18.9, "note": "The two charges differ in their bonds, so the distortion and any relaxation energy include that rebonding, which may have a barrier.", "from the edges of GaN, eV": {"under_conduction": 2.42}, "from the edges of amorphous Al₂O₃, eV": {"over_valence": 1.33, "under_conduction": 4.11}, "eV in a cell of twice the area": 0.56}}, {"charges": "+3/+2", "eV": {"HSE06": -0.2, "HISS": 0.2, "TASK": -0.68, "r²SCAN": -2.63}, "against GaN": {"under the valence edge": ["HSE06", "TASK", "r²SCAN"], "in the gap": ["HISS"]}, "in_HSE06": {"both_charges_can_be_the_lowest": false, "mass_weighted_distortion_angstrom_root_u": 12.4, "note": "The two charges differ in their bonds, so the distortion and any relaxation energy include that rebonding, which may have a barrier.", "from the edges of GaN, eV": {"over_valence": -0.2, "under_conduction": 3.41}, "from the edges of amorphous Al₂O₃, eV": {"over_valence": 0.34, "under_conduction": 5.1}, "at the fixed atoms of charge +3": {"vertical_level_eV": 2.2, "relaxation_energy_eV": 2.4}, "eV in a cell of twice the area": -0.16}}, {"charges": "+2/+1", "eV": {"HSE06": 0.84, "HISS": 1.33, "TASK": 0.06, "r²SCAN": 0.19}, "against GaN": {"in the gap": ["HSE06", "HISS", "TASK", "r²SCAN"]}, "in_HSE06": {"both_charges_can_be_the_lowest": false, "mass_weighted_distortion_angstrom_root_u": 3.4, "note": "The two charges differ in their bonds, so the distortion and any relaxation energy include that rebonding, which may have a barrier.", "from the edges of GaN, eV": {"over_valence": 0.84, "under_conduction": 2.37}, "from the edges of amorphous Al₂O₃, eV": {"over_valence": 1.38, "under_conduction": 4.05}, "at the fixed atoms of charge +2": {"vertical_level_eV": 2.28, "relaxation_energy_eV": 1.43}, "eV in a cell of twice the area": 0.84}}, {"charges": "+1/0", "eV": {"HSE06": -0.57, "HISS": -0.24, "TASK": -1.83, "r²SCAN": -1.33}, "against GaN": {"under the valence edge": ["HSE06", "HISS", "TASK", "r²SCAN"]}, "in_HSE06": {"both_charges_can_be_the_lowest": false, "mass_weighted_distortion_angstrom_root_u": 8.5, "note": "The two charges differ in their bonds, so the distortion and any relaxation energy include that rebonding, which may have a barrier.", "from the edges of GaN, eV": {"over_valence": -0.57, "under_conduction": 3.78}, "from the edges of amorphous Al₂O₃, eV": {"over_valence": -0.02, "under_conduction": 5.46}, "eV in a cell of twice the area": -0.5}}, {"charges": "0/−1", "eV": {"HISS": 2.17, "TASK": 1.04, "r²SCAN": 1.11}, "against GaN": {"in the gap": ["HSE06", "HISS", "TASK", "r²SCAN"]}, "in_HSE06": {"both_charges_can_be_the_lowest": true, "from the edges of GaN, eV": {"under_conduction": 1.56}, "from the edges of amorphous Al₂O₃, eV": {"over_valence": 2.19, "under_conduction": 3.25}, "at the fixed atoms of charge 0": {"vertical_level_eV": 2.68, "relaxation_energy_eV": 1.03}, "at the fixed atoms of charge −1": {"vertical_level_eV": 0.64, "relaxation_energy_eV": 1.01}, "eV in a cell of twice the area": 1.64}}], "U = E(q+1) + E(q−1) − 2E(q), in eV, by q": {"+4": {"HSE06": 0.0, "TASK": -0.7}, "+3": {"HSE06": -0.99, "HISS": -1.01, "TASK": -0.3, "r²SCAN": -4.42}, "+2": {"HSE06": 1.04, "HISS": 1.13, "TASK": 0.74, "r²SCAN": 2.82}, "+1": {"HSE06": -1.41, "HISS": -1.57, "TASK": -1.88, "r²SCAN": -1.51}, "0": {"HSE06": 2.22, "HISS": 2.41, "TASK": 2.86, "r²SCAN": 2.43}}, "charge_states": [{"charge": "+5", "in_HSE06": {"net_spin_moment_mu_B": 0, "atoms": [{"atom": "N286", "bonds_angstrom": {"O153": 1.18, "O267": 1.337}, "bond_angles_degrees": [113.2], "iao_charge": 0.37}, {"atom": "Ga138", "bonds_angstrom": {"N124": 1.879, "N123": 1.889, "N133": 1.892}, "bond_angles_degrees": [115.0, 119.6, 119.7], "iao_charge": 0.93, "iao_charge_in_the_clean_stack": 0.92}, {"atom": "O153", "bonds_angstrom": {"N286": 1.18}, "iao_charge": -0.2, "iao_charge_in_the_clean_stack": -0.86}, {"atom": "Al196", "bonds_angstrom": {"O234": 1.753, "O163": 1.769, "O152": 1.797, "O225": 1.812}, "bond_angles_degrees": [97.3, 97.3, 107.1, 110.1, 119.5, 127.5], "iao_charge": 1.35, "iao_charge_in_the_clean_stack": 1.33}, {"atom": "Al276", "bonds_angstrom": {"O206": 1.719, "O181": 1.724, "O234": 1.726, "O217": 1.794}, "bond_angles_degrees": [90.4, 93.1, 97.9, 119.9, 125.2, 126.9], "iao_charge": 1.34, "iao_charge_in_the_clean_stack": 1.38}, {"atom": "O181", "bonds_angstrom": {"Al276": 1.724, "Al252": 1.887, "Al213": 1.93}, "bond_angles_degrees": [106.9, 117.1, 130.6], "iao_charge": -0.88, "iao_charge_in_the_clean_stack": -0.89}, {"atom": "Al189", "bonds_angstrom": {"O164": 1.728, "O261": 1.731, "O246": 1.769, "O233": 1.77}, "bond_angles_degrees": [90.5, 97.9, 99.2, 111.7, 124.7, 125.3], "iao_charge": 1.35, "iao_charge_in_the_clean_stack": 1.26}, {"atom": "O234", "bonds_angstrom": {"Al276": 1.726, "Al196": 1.753, "Al209": 1.857}, "bond_angles_degrees": [87.1, 108.6, 123.0], "iao_charge": -0.9, "iao_charge_in_the_clean_stack": -0.86}], "new_bonds_angstrom": {"Ga139–O267": 2.1, "O153–N286": 1.18, "O155–Al213": 1.94, "O180–Al199": 2.12, "O181–Al276": 1.72, "Al196–O225": 1.81, "Al209–O261": 1.89, "O212–Al228": 2.04, "O217–Al276": 1.79, "O267–N286": 1.34}, "broken_bonds_angstrom": {"Ga138–O153": 2.51, "O153–Al196": 3.97, "O153–Al276": 3.01, "O181–Al196": 2.61, "Al189–O234": 3.38, "Al189–O267": 4.16, "Al192–O239": 2.88, "Al203–O233": 3.59, "Al211–O267": 3.7, "Al220–O282": 2.69, "O237–Al240": 2.97, "Al253–O261": 2.44, "Al262–O267": 4.66}, "largest_move_of_a_host_atom_angstrom": {"within 5 Å": 2.9, "beyond": 0.85}, "localised_orbitals": [{"eV": 1.78, "spin": "both", "filling": 0.0, "share_on_the_near_atoms": 0.96, "largest_shares": {"N286": 0.5, "O153": 0.3, "O267": 0.12}}], "included_correction_for_periodic_images_eV": 2.74, "near_atoms_angstrom": {"O267": [-0.18, 0.42, -0.16], "N286": [0.35, -0.55, 0.58], "O153": [0.67, -1.5, -0.04], "Al275": [-1.2, 1.8, 0.63], "Ga139": [0.07, 0.5, -2.24], "O197": [0.4, 2.06, 2.03], "O165": [-2.69, 1.34, -0.34], "N124": [1.43, -0.75, -2.69], "O164": [-2.87, -1.35, 0.0], "N134": [-1.7, -0.02, -2.71], "O151": [-0.46, 3.18, -0.19], "Ga149": [-2.23, -1.73, -2.02], "Ga138": [0.93, -2.52, -2.32], "O233": [-1.75, -1.58, 2.66], "N125": [0.54, 2.28, -2.69], "Al211": [-3.86], "O206": [2.6, -2.18, 1.85], "O234": [0.0, -3.72, 1.22], "Al189": [-2.97, -2.16, 1.52], "N133": [-0.87, -3.04, -2.51], "O217": [0.6, -2.4, 3.33], "Al276": [1.45, -3.43, 2.12], "Al209": [-0.94, -3.23, 2.74], "O261": [-2.48, -3.79, 1.8], "O225": [-0.36, 4.72, 1.79], "N123": [2.31, -3.8, -2.56], "Al196": [0.05, -5.36, 0.62], "O246": [-4.38, -2.15, 2.59], "O163": [-1.5, -5.33, -0.24], "O152": [1.68, -5.62, -0.09], "O181": [1.82, -5.07, 2.51], "Al252": [0.13, 5.45, 3.55], "Al213": [3.07, -5.68, 1.17]}}, "higher_forms_without_the_electronic_search": {"HSE06": [{"eV_higher": 2.65, "net_spin_moment_mu_B": 0, "new_bonds_angstrom": {"O152–Al230": 2.04, "O155–Al213": 1.92, "O181–Al276": 1.84, "Al196–O225": 1.95, "Al209–O260": 2.29, "Al214–O238": 2.02, "O217–Al276": 1.88, "O267–N286": 1.11}, "broken_bonds_angstrom": {"Al189–O267": 5.04, "Al203–O233": 3.12, "Al211–O267": 5.27, "Al220–O282": 2.53, "O237–Al240": 2.82, "Al262–O267": 5.3, "O267–Al275": 3.18}}]}}, {"charge": "+4", "formation_energy_eV": {"HSE06": 3.76, "HISS": 2.19, "r²SCAN": 6.56}, "in_HSE06": {"net_spin_moment_mu_B": 1, "atoms": [{"atom": "N286", "bonds_angstrom": {"O153": 1.295, "O267": 1.434}, "bond_angles_degrees": [107.0], "iao_charge": 0.13}, {"atom": "O153", "bonds_angstrom": {"N286": 1.295, "Ga138": 2.036}, "bond_angles_degrees": [136.6], "iao_charge": -0.4, "iao_charge_in_the_clean_stack": -0.86}, {"atom": "Al196", "bonds_angstrom": {"O234": 1.747, "O163": 1.765, "O152": 1.794, "O225": 1.812}, "bond_angles_degrees": [97.0, 97.8, 106.5, 111.3, 117.1, 128.5], "iao_charge": 1.35, "iao_charge_in_the_clean_stack": 1.33}, {"atom": "Al276", "bonds_angstrom": {"O234": 1.715, "O206": 1.718, "O181": 1.72, "O217": 1.796}, "bond_angles_degrees": [90.6, 93.5, 98.9, 120.0, 125.0, 125.5], "iao_charge": 1.34, "iao_charge_in_the_clean_stack": 1.38}, {"atom": "O181", "bonds_angstrom": {"Al276": 1.72, "Al252": 1.883, "Al213": 1.936}, "bond_angles_degrees": [106.3, 116.2, 130.4], "iao_charge": -0.88, "iao_charge_in_the_clean_stack": -0.89}, {"atom": "Al189", "bonds_angstrom": {"O164": 1.714, "O261": 1.736, "O233": 1.768, "O246": 1.775}, "bond_angles_degrees": [89.9, 97.6, 98.9, 115.2, 122.5, 125.5], "iao_charge": 1.36, "iao_charge_in_the_clean_stack": 1.26}, {"atom": "O234", "bonds_angstrom": {"Al276": 1.715, "Al196": 1.747, "Al209": 1.842}, "bond_angles_degrees": [87.5, 109.7, 125.2], "iao_charge": -0.9, "iao_charge_in_the_clean_stack": -0.86}, {"atom": "O267", "bonds_angstrom": {"N286": 1.434, "Al275": 1.823, "Ga139": 1.973}, "bond_angles_degrees": [112.3, 117.2, 123.9], "iao_charge": -0.49, "iao_charge_in_the_clean_stack": -0.86}], "new_bonds_angstrom": {"Ga139–O267": 1.97, "O153–N286": 1.29, "O155–Al213": 1.94, "O180–Al199": 2.12, "O181–Al276": 1.72, "Al196–O225": 1.81, "Al209–O261": 1.9, "O212–Al228": 2.02, "O217–Al276": 1.8, "O267–N286": 1.43}, "broken_bonds_angstrom": {"O153–Al196": 3.88, "O153–Al276": 3.59, "O181–Al196": 2.67, "Al189–O234": 3.39, "Al189–O267": 4.26, "Al192–O239": 2.84, "O197–Al275": 2.36, "Al200–O232": 2.32, "Al203–O233": 3.53, "Al211–O267": 3.82, "Al220–O282": 2.67, "O237–Al240": 2.96, "Al253–O261": 2.42, "Al262–O267": 4.75}, "largest_move_of_a_host_atom_angstrom": {"within 5 Å": 2.98, "beyond": 0.89}, "hirshfeld_spins": {"N286": 0.63, "O153": 0.17}, "hyperfine_couplings_MHz": [{"atom": "Ga138", "isotope": "Ga-69", "isotropic": 128.6, "principal_values": [117.0, 117.1, 151.6]}, {"atom": "N286", "isotope": "N-14", "isotropic": 41.3, "principal_values": [-3.1, -0.4, 127.3]}, {"atom": "O153", "isotope": "O-17", "isotropic": -16.3, "principal_values": [-72.0, 10.2, 12.8]}, {"atom": "O267", "isotope": "O-17", "isotropic": -7.9, "principal_values": [-38.2, 6.5, 8.2]}], "localised_orbitals": [{"eV": -0.34, "spin": "up", "filling": 1.0, "share_on_the_near_atoms": 0.94, "largest_shares": {"N286": 0.48, "O153": 0.25, "O267": 0.12}}, {"eV": 3.28, "spin": "down", "filling": 0.0, "share_on_the_near_atoms": 0.75, "largest_shares": {"N286": 0.41, "O153": 0.1, "Ga138": 0.06, "Ga149": 0.06}}], "near_atoms_angstrom": {"O267": [-0.12, 0.5, -0.19], "N286": [0.12, 0.38], "O153": [-0.13, -1.66, -0.55], "Al275": [-1.23, 1.75, 0.54], "Ga139": [0.08, 0.5, -2.15], "O197": [0.47, 2.12, 2.12], "O165": [-2.76, 1.35, -0.37], "N124": [1.43, -0.73, -2.7], "N134": [-1.69, -0.01, -2.72], "O151": [-0.49, 3.18, -0.17], "O164": [-2.94, -1.34, 0.04], "Ga138": [0.87, -2.46, -2.13], "Ga149": [-2.15, -1.73, -1.98], "N125": [0.54, 2.28, -2.69], "O233": [-1.76, -1.6, 2.72], "O206": [2.57, -2.19, 1.8], "Al211": [-3.9], "O234": [0.01, -3.74, 1.25], "Al189": [-2.97, -2.15, 1.55], "O217": [0.62, -2.41, 3.35], "Al276": [1.45, -3.45, 2.14], "Al209": [-0.93, -3.23, 2.76], "O261": [-2.48, -3.79, 1.82], "O225": [-0.34, 4.74, 1.78], "Al196": [0.05, -5.36, 0.6], "O163": [-1.5, -5.31, -0.26], "O246": [-4.39, -2.15, 2.6], "O152": [1.69, -5.6, -0.08], "O181": [1.85, -5.07, 2.54], "Al252": [5.45, 3.54], "Al213": [3.08, -5.68, 1.16]}}, "change of HSE06's formation energy in a cell of twice the area, eV": 0.11, "higher_forms_without_the_electronic_search": {"HSE06": [{"eV_higher": 1.15, "net_spin_moment_mu_B": 1, "new_bonds_angstrom": {"O152–Al230": 2.07, "O155–Al213": 1.97, "O181–Al276": 1.85, "Al196–O225": 1.95, "O217–Al276": 1.91, "O267–N286": 1.14}, "broken_bonds_angstrom": {"Al189–O267": 3.36, "Al203–O233": 3.1, "Al211–O267": 3.56, "Al220–O282": 2.5, "O237–Al240": 2.81, "Al262–O267": 3.92}}]}}, {"charge": "+3", "formation_energy_eV": {"HSE06": 4.55, "HISS": 3.4, "r²SCAN": 8.35}, "in_HSE06": {"net_spin_moment_mu_B": 2, "atoms": [{"atom": "N286", "bonds_angstrom": {"O267": 1.233, "Al276": 2.01}, "bond_angles_degrees": [121.3], "iao_charge": -0.07}, {"atom": "O267", "bonds_angstrom": {"N286": 1.233, "Al275": 1.866}, "bond_angles_degrees": [131.4], "iao_charge": -0.26, "iao_charge_in_the_clean_stack": -0.86}, {"atom": "Al189", "bonds_angstrom": {"O261": 1.729, "O164": 1.779, "O233": 1.808, "O246": 1.941, "O234": 2.008}, "iao_charge": 1.32, "iao_charge_in_the_clean_stack": 1.26}, {"atom": "Al203", "bonds_angstrom": {"O250": 1.743, "O268": 1.796, "O237": 1.826, "O260": 1.828}, "bond_angles_degrees": [80.9, 98.1, 104.7, 109.5, 130.2, 138.8], "iao_charge": 1.38, "iao_charge_in_the_clean_stack": 1.33}, {"atom": "O233", "bonds_angstrom": {"Al262": 1.716, "Al209": 1.773, "Al189": 1.808}, "bond_angles_degrees": [95.0, 131.0, 133.7], "iao_charge": -0.9, "iao_charge_in_the_clean_stack": -0.88}, {"atom": "Al211", "bonds_angstrom": {"O161": 1.718, "O165": 1.763, "O164": 1.794, "O232": 1.828}, "bond_angles_degrees": [86.9, 102.2, 102.5, 106.2, 124.8, 137.3], "iao_charge": 1.34, "iao_charge_in_the_clean_stack": 1.3}, {"atom": "Al220", "bonds_angstrom": {"O254": 1.825, "O242": 1.839, "N5": 1.893, "O269": 1.905}, "bond_angles_degrees": [93.9, 94.5, 106.6, 111.7, 119.9, 129.9], "iao_charge": 1.28, "iao_charge_in_the_clean_stack": 1.26}, {"atom": "O282", "bonds_angstrom": {"Al240": 1.77, "Al195": 1.819, "Al273": 1.881}, "bond_angles_degrees": [97.5, 119.0, 122.5], "iao_charge": -0.89, "iao_charge_in_the_clean_stack": -0.88}], "new_bonds_angstrom": {"O152–Al230": 2.17, "O155–Al213": 2.11, "Al196–O225": 2.06, "O217–Al276": 1.94, "O267–N286": 1.23, "Al276–N286": 2.01}, "broken_bonds_angstrom": {"Al189–O267": 3.18, "Al203–O233": 2.99, "Al211–O267": 3.17, "Al220–O282": 2.41, "O237–Al240": 2.8, "Al262–O267": 3.44}, "largest_move_of_a_host_atom_angstrom": {"within 5 Å": 1.7, "beyond": 0.59}, "hirshfeld_spins": {"N286": 1.16, "O267": 0.57}, "hyperfine_couplings_MHz": [{"atom": "O267", "isotope": "O-17", "isotropic": -27.7, "principal_values": [-58.9, -48.5, 24.2]}, {"atom": "N286", "isotope": "N-14", "isotropic": 27.0, "principal_values": [-9.6, 41.7, 48.9]}, {"atom": "Al276", "isotope": "Al-27", "isotropic": 26.3, "principal_values": [21.2, 21.5, 36.1]}, {"atom": "Al275", "isotope": "Al-27", "isotropic": 20.5, "principal_values": [17.8, 17.9, 25.8]}], "localised_orbitals": [{"eV": 1.57, "spin": "down", "filling": 0.0, "share_on_the_near_atoms": 0.93, "largest_shares": {"N286": 0.49, "O267": 0.24}}, {"eV": 2.81, "spin": "down", "filling": 0.0, "share_on_the_near_atoms": 0.94, "largest_shares": {"N286": 0.57, "O267": 0.25}}], "included_correction_for_periodic_images_eV": 1.07, "near_atoms_angstrom": {"N286": [0.16, -0.65, 0.47], "O267": [-0.61, 0.07, 1.11], "Al275": [-1.16, 1.84, 0.85], "Ga139": [0.39, -2.39], "Al276": [0.89, -2.35, 1.24], "O165": [-2.58, 1.18, -0.24], "O151": [-0.43, 3.03, -0.2], "O164": [-2.65, -1.57, 0.1], "O197": [0.41, 2.25, 2.08], "N124": [1.47, -0.92, -2.58], "N134": [-0.11, -2.64], "Ga149": [-2.15, -1.85, -1.95], "O153": [1.01, -3.34, -0.22], "N125": [0.59, 2.2, -2.68], "O206": [2.54, -1.92, 1.58], "O234": [-0.66, -3.24, 1.55], "Al211": [-3.66, -0.11, 0.29], "Al189": [-2.49, -2.43], "O233": [-1.82, -1.78, 3.2], "Al209": [-0.53, -2.99, 3.32], "Al262": [-2.16, -0.39, 4.15], "O232": [-4.61, 0.71, 1.62], "O161": [-5.18, -0.47, -0.44], "O246": [-4.2, -2.05, 2.5], "O261": [-2.87, -4.08, 1.99], "Al240": [-1.28, 1.63, 5.85], "O237": [-2.12, -1.04, 5.76], "Al273": [1.62, 0.55, 6.41], "O282": [-0.23, 0.5, 6.72], "O268": [-3.03, -3.97, 4.57], "Al195": [-0.44, -1.3, 6.64], "Al203": [-2.69, -2.78, 5.87], "O260": [-0.93, -3.03, 6.28], "O250": [-4.25, -2.83, 6.66], "O242": [1.72, 0.77, 8.23], "O254": [0.92, 3.33, 7.99], "O269": [-1.59, 1.39, 8.57], "Al220": [0.26, 1.78, 8.71], "N5": [0.25, 1.84, 10.6]}}, "change of HSE06's formation energy in a cell of twice the area, eV": -0.11, "higher_forms_without_the_electronic_search": {"HSE06": [{"eV_higher": 1.68, "net_spin_moment_mu_B": 0, "new_bonds_angstrom": {"Ga139–O267": 1.88, "Ga149–O153": 2.05, "O153–N286": 1.4, "O155–Al213": 1.94, "O180–Al199": 2.11, "O181–Al276": 1.72, "Al196–O225": 1.81, "Al209–O261": 1.89, "O212–Al228": 1.99, "O217–Al276": 1.79, "O267–N286": 1.51}, "broken_bonds_angstrom": {"O153–Al196": 4.1, "O153–Al276": 3.86, "O181–Al196": 2.7, "Al189–O234": 3.41, "Al189–O267": 4.7, "Al192–O239": 2.82, "O197–Al275": 2.55, "Al200–O232": 2.34, "Al203–O233": 3.47, "Al211–O267": 4.21, "Al220–O282": 2.65, "O237–Al240": 2.96, "Al253–O261": 2.43, "Al262–O267": 5.04}}]}}, {"charge": "+2", "formation_energy_eV": {"HSE06": 4.35, "HISS": 3.59, "r²SCAN": 5.72}, "in_HSE06": {"net_spin_moment_mu_B": 1, "atoms": [{"atom": "N286", "bonds_angstrom": {"O267": 1.381, "Al275": 1.944, "Al276": 1.983}, "bond_angles_degrees": [96.3, 108.8, 153.8], "iao_charge": -0.29}, {"atom": "Al211", "bonds_angstrom": {"O161": 1.738, "O165": 1.762, "O164": 1.827, "O232": 1.864}, "bond_angles_degrees": [84.4, 101.9, 102.4, 104.2, 119.8, 144.6], "iao_charge": 1.32, "iao_charge_in_the_clean_stack": 1.3}, {"atom": "O267", "bonds_angstrom": {"N286": 1.381, "Al189": 1.975, "Al262": 2.147}, "bond_angles_degrees": [99.3, 114.2, 126.4], "iao_charge": -0.44, "iao_charge_in_the_clean_stack": -0.86}, {"atom": "Al275", "bonds_angstrom": {"O151": 1.773, "O176": 1.796, "O165": 1.899, "N286": 1.944, "O197": 2.112}, "iao_charge": 1.29, "iao_charge_in_the_clean_stack": 1.28}], "new_bonds_angstrom": {"O217–Al276": 1.99, "O267–N286": 1.38, "Al275–N286": 1.94, "Al276–N286": 1.98}, "broken_bonds_angstrom": {"Al211–O267": 2.43, "O267–Al275": 2.5}, "largest_move_of_a_host_atom_angstrom": {"within 5 Å": 0.59}, "hirshfeld_spins": {"N286": 0.68}, "hyperfine_couplings_MHz": [{"atom": "N286", "isotope": "N-14", "isotropic": 36.3, "principal_values": [-5.5, -4.0, 118.3]}, {"atom": "O267", "isotope": "O-17", "isotropic": -14.6, "principal_values": [-66.9, 10.0, 13.3]}, {"atom": "Al275", "isotope": "Al-27", "isotropic": -32.2, "principal_values": [-33.1, -32.6, -30.9]}, {"atom": "Al276", "isotope": "Al-27", "isotropic": -30.0, "principal_values": [-31.5, -29.5, -28.9]}], "localised_orbitals": [{"eV": 1.74, "spin": "down", "filling": 0.0, "share_on_the_near_atoms": 0.94, "largest_shares": {"N286": 0.64, "O267": 0.13}}], "included_correction_for_periodic_images_eV": 0.55, "near_atoms_angstrom": {"N286": [-0.67, -0.21, 1.19], "Al275": [-1.14, 1.64, 0.85], "Al276": [0.58, -1.75, 1.29], "Ga139": [0.13, 0.44, -2.47], "O267": [-1.81, -0.52, 1.92], "O165": [-2.57, 1.09, -0.26], "O153": [0.75, -2.77, -0.2], "O197": [0.55, 1.95, 2.08], "O151": [-0.38, 2.88, -0.17], "N124": [1.48, -0.84, -2.62], "N134": [-0.11, -2.68], "O164": [-2.7, -1.73, -0.06], "O206": [2.34, -1.75, 1.6], "Ga149": [-2.16, -1.87, -1.96], "O234": [-0.71, -2.98, 1.68], "N125": [0.61, 2.24, -2.7], "Al211": [-3.62, -0.2, 0.33], "Al189": [-2.48, -2.36], "O176": [-2.25, 2.36, 2.06], "Al262": [-2.02, -0.38, 4.05], "O232": [-4.63, 0.67, 1.63], "O161": [-5.15, -0.49, -0.43]}}, "change of HSE06's formation energy in a cell of twice the area, eV": -0.07, "higher_forms_without_the_electronic_search": {"HSE06": [{"eV_higher": 4.72, "net_spin_moment_mu_B": 1, "new_bonds_angstrom": {"Ga139–O267": 1.88, "Ga149–O153": 1.98, "O153–N286": 1.39, "O155–Al213": 1.94, "O180–Al199": 2.13, "O181–Al276": 1.74, "Al196–O225": 1.81, "Al209–O261": 1.9, "O212–Al228": 1.98, "O217–Al276": 1.81, "O267–N286": 1.52, "Al275–N286": 2.02}, "broken_bonds_angstrom": {"Ga138–O153": 2.44, "Ga149–O164": 2.4, "O153–Al196": 4.16, "O153–Al276": 3.81, "O181–Al196": 2.71, "Al189–O234": 3.4, "Al189–O267": 4.72, "Al192–O239": 2.75, "O197–Al275": 2.7, "Al200–O232": 2.34, "Al203–O233": 3.42, "Al211–O267": 4.23, "Al220–O282": 2.63, "O237–Al240": 2.95, "Al253–O261": 2.41, "Al262–O267": 5.02}}], "r²SCAN": [{"eV_higher": 0.2, "net_spin_moment_mu_B": 1, "new_bonds_angstrom": {"O152–Al230": 1.99, "O155–Al213": 2.05, "Al178–O217": 1.98, "O197–N286": 1.4, "Al275–N286": 2.0, "Al276–N286": 1.93}, "broken_bonds_angstrom": {"Al182–O239": 2.59, "O197–Al230": 3.04, "O267–Al275": 2.4}}, {"eV_higher": 0.35, "net_spin_moment_mu_B": 1, "new_bonds_angstrom": {"Al178–O217": 2.02, "O197–N286": 1.41, "Al275–N286": 1.97, "Al276–N286": 1.99}, "broken_bonds_angstrom": {"O197–Al275": 2.47}}, {"eV_higher": 4.8, "net_spin_moment_mu_B": 1, "new_bonds_angstrom": {"Ga139–O267": 1.88, "Ga149–O153": 2.01, "O153–N286": 1.38, "O155–Al213": 1.94, "O180–Al199": 2.12, "O181–Al276": 1.74, "Al196–O225": 1.81, "Al209–O261": 1.9, "O212–Al228": 1.99, "O217–Al276": 1.81, "O267–N286": 1.58, "Al275–N286": 2.05}, "broken_bonds_angstrom": {"Ga138–O153": 2.43, "Ga149–O164": 2.35, "O153–Al196": 4.14, "O153–Al276": 3.76, "O181–Al196": 2.72, "Al189–O234": 3.39, "Al189–O267": 4.75, "Al192–O239": 2.76, "O197–Al275": 2.67, "Al200–O232": 2.34, "Al203–O233": 3.43, "Al211–O267": 4.26, "Al220–O282": 2.63, "O237–Al240": 2.94, "Al253–O261": 2.41, "Al262–O267": 5.03}}]}}, {"charge": "+1", "formation_energy_eV": {"HSE06": 5.19, "HISS": 4.92, "r²SCAN": 5.91}, "in_HSE06": {"net_spin_moment_mu_B": 0, "atoms": [{"atom": "N286", "bonds_angstrom": {"O267": 1.526, "Al276": 1.843, "Al275": 1.848}, "bond_angles_degrees": [92.6, 110.1, 157.2], "iao_charge": -0.67}, {"atom": "O197", "bonds_angstrom": {"Al178": 1.705, "Al230": 1.734}, "bond_angles_degrees": [150.6], "iao_charge": -0.92, "iao_charge_in_the_clean_stack": -0.89}, {"atom": "Al275", "bonds_angstrom": {"O151": 1.788, "O176": 1.807, "N286": 1.848, "O165": 1.886}, "bond_angles_degrees": [92.1, 96.9, 102.7, 108.4, 116.6, 129.8], "iao_charge": 1.28, "iao_charge_in_the_clean_stack": 1.28}, {"atom": "O267", "bonds_angstrom": {"N286": 1.526, "Al189": 1.913, "Al262": 2.018, "Al211": 2.268}, "bond_angles_degrees": [79.7, 98.9, 106.7, 113.8, 119.2, 129.4], "iao_charge": -0.52, "iao_charge_in_the_clean_stack": -0.86}], "new_bonds_angstrom": {"O267–N286": 1.53, "Al275–N286": 1.85, "Al276–N286": 1.84}, "broken_bonds_angstrom": {"O197–Al275": 2.4, "O267–Al275": 2.45}, "largest_move_of_a_host_atom_angstrom": {"within 5 Å": 0.47, "beyond": 0.17}, "localised_orbitals": [{"eV": -0.02, "spin": "both", "filling": 1.0, "share_on_the_near_atoms": 0.95, "largest_shares": {"N286": 0.65, "O267": 0.1}}], "included_correction_for_periodic_images_eV": 0.12, "near_atoms_angstrom": {"N286": [-0.6, 1.18], "Al276": [0.51, -1.62, 1.13], "Al275": [-1.17, 1.57, 0.81], "Ga139": [0.12, 0.44, -2.4], "O267": [-1.9, -0.5, 1.9], "O165": [-2.65, 1.09, -0.27], "O153": [0.76, -2.76, -0.24], "O151": [-0.39, 2.85], "O197": [0.72, 2.08, 2.18], "N124": [1.48, -0.84, -2.63], "N134": [-0.12, -2.67], "O164": [-2.7, -1.8, -0.08], "O206": [2.22, -1.73], "O234": [-0.63, -2.91, 1.71], "Ga149": [-2.16, -1.88, -1.93], "N125": [0.61, 2.23, -2.69], "Al211": [-3.58, -0.26, 0.39], "Al230": [0.99, 3.44, 1.14], "Al189": [-2.44, -2.32, 1.69], "O176": [-2.24, 2.35, 2.04], "Al178": [0.82, 1.34, 3.71], "Al262": [-1.96, -0.39, 3.91]}}, "change of HSE06's formation energy in a cell of twice the area, eV": -0.07, "higher_forms_without_the_electronic_search": {"HSE06": [{"eV_higher": 0.09, "net_spin_moment_mu_B": 0, "new_bonds_angstrom": {"Al178–O217": 2.01, "O197–N286": 1.58, "O212–Al228": 2.12, "Al275–N286": 1.9, "Al276–N286": 1.88}}]}}, {"charge": "0", "formation_energy_eV": {"HSE06": 4.62, "HISS": 4.68, "r²SCAN": 4.58}, "in_HSE06": {"net_spin_moment_mu_B": 1, "atoms": [{"atom": "N286", "bonds_angstrom": {"Al276": 1.887, "Ga139": 1.983, "Al275": 1.996}, "bond_angles_degrees": [110.3, 122.7, 126.4], "iao_charge": -0.64}], "new_bonds_angstrom": {"Ga139–N286": 1.98, "Al275–N286": 2.0, "Al276–N286": 1.89}, "largest_move_of_a_host_atom_angstrom": {"within 5 Å": 0.08, "beyond": 0.03}, "hyperfine_couplings_MHz": [{"atom": "Ga139", "isotope": "Ga-69", "isotropic": -110.0, "principal_values": [-114.7, -109.3, -106.0]}, {"atom": "N286", "isotope": "N-14", "isotropic": 28.8, "principal_values": [-12.1, -11.1, 109.5]}, {"atom": "Al276", "isotope": "Al-27", "isotropic": -42.6, "principal_values": [-45.0, -43.1, -39.7]}, {"atom": "Al275", "isotope": "Al-27", "isotropic": -30.2, "principal_values": [-31.0, -30.5, -29.2]}], "localised_orbitals": [{"eV": 2.34, "spin": "down", "filling": 0.0, "share_on_the_near_atoms": 0.95, "largest_shares": {"N286": 0.72}}], "included_correction_for_periodic_images_eV": 0.0, "near_atoms_angstrom": {"N286": [0.0, 0.0, 0.0], "Al276": [0.64, -1.58, 0.8], "Ga139": [0.35, -1.95], "Al275": [-1.13, 1.39, 0.87], "O197": [0.5, 1.77, 2.05], "O165": [-2.62, 1.1, -0.26], "O267": [-2.11, -0.28, 1.93], "O151": [-0.46, 2.88, -0.09], "O153": [0.88, -2.9, -0.34], "N134": [-1.62, -2.65], "O164": [-2.63, -1.74, -0.06], "N124": [1.49, -0.87, -2.64], "O234": [-0.52, -2.7], "O206": [2.24, -1.73, 1.58], "N125": [0.59, 2.13, -2.62], "Ga149": [-2.16, -1.87, -1.93], "Al211": [-3.53, -0.21, 0.49]}}, "change of HSE06's formation energy in a cell of twice the area, eV": -0.01, "higher_forms_without_the_electronic_search": {"r²SCAN": [{"eV_higher": 0.55, "net_spin_moment_mu_B": 1, "new_bonds_angstrom": {"Ga139–N286": 1.96, "O157–Al276": 1.84, "Al214–O238": 2.1, "Al275–N286": 1.99, "Al276–N286": 1.87}, "broken_bonds_angstrom": {"O157–Al200": 2.66, "O234–Al276": 2.91}}, {"eV_higher": 1.07, "net_spin_moment_mu_B": 1, "new_bonds_angstrom": {"Ga139–N286": 1.95, "O164–Al276": 1.85, "Al275–N286": 1.92, "Al276–N286": 1.85}, "broken_bonds_angstrom": {"O164–Al189": 2.48, "O206–Al276": 3.14, "O267–Al275": 2.74}}]}}, {"charge": "−1", "formation_energy_eV": {"HSE06": 6.27, "HISS": 6.84, "r²SCAN": 5.69}, "in_HSE06": {"net_spin_moment_mu_B": 0, "atoms": [{"atom": "N286", "bonds_angstrom": {"Al276": 1.782, "Ga139": 1.868, "Al275": 1.886}, "bond_angles_degrees": [109.2, 121.5, 128.5], "iao_charge": -1.04}], "new_bonds_angstrom": {"Ga139–N286": 1.87, "Al275–N286": 1.89, "Al276–N286": 1.78}, "largest_move_of_a_host_atom_angstrom": {"within 5 Å": 0.18, "beyond": 0.1}, "localised_orbitals": [{"eV": 1.08, "spin": "both", "filling": 1.0, "share_on_the_near_atoms": 0.95, "largest_shares": {"N286": 0.71}}], "near_atoms_angstrom": {"N286": [0.0, 0.02, -0.01], "Al276": [0.61, -1.49, 0.72], "Ga139": [0.13, 0.33, -1.85], "Al275": [-1.08, 1.35, 0.78], "O197": [0.55, 1.88, 2.11], "O165": [-2.67, -0.27], "O267": [-2.17, -0.33, 1.94], "O151": [-0.47, 2.92, -0.09], "O153": [0.91, -2.89, -0.34], "N134": [-1.63, -0.13, -2.68], "N124": [1.49, -0.87, -2.66], "O234": [-0.53, -2.67, 1.63], "O206": [2.21, -1.74, 1.6], "O164": [-2.7, -1.78, -0.07], "Ga149": [-2.15, -1.84, -1.91], "N125": [0.58, 2.13, -2.62], "Al211": [-3.53, -0.21, 0.48]}}, "change of HSE06's formation energy in a cell of twice the area, eV": -0.01}], "to_add_to_HSE06's_formation_energies_eV": {"with O from amorphous Al₂O₃ that is in equilibrium with the element Al": -5.0}, "agreement_of_the_functionals": {"formation_energies_of_one_sign": "7 of 7"}, "run_times": ["r²SCAN relaxation in our DFT code, 26 runs (285 atoms): 92 to 1,284 s each on 16 vCPUs (AMD EPYC, Intel Xeon).", "search of the defect's forms with the learned potential PET-MAD, 2 runs (285 atoms): 210 to 234 s each on 16 vCPUs (Intel Xeon).", "r²SCAN single point with a search for lower states in our DFT code, 8 runs (285 atoms): 141 to 1,954 s each on 16 vCPUs (AMD EPYC, AMD EPYC 9755, Intel Xeon).", "r²SCAN rough single points on the proposed forms in our DFT code, 2 runs (285 atoms): 57 to 210 s each on 16 vCPUs (AMD EPYC, Intel Xeon).", "relaxations with a learned potential, and not DFT, 8 runs (285 atoms): 7 to 20 s each on one shared H100.", "HSE06 relaxation in our DFT code (285 atoms): 342 s on 16 vCPUs (AMD EPYC).", "HSE06 single point with a search for lower states in our DFT code (285 atoms): 611 s on 32 vCPUs (AMD EPYC).", "HSE06 relaxation in our DFT code, 24 runs (285 to 570 atoms): 14 to 129 s each on one H100.", "HSE06 single point with a search for lower states in our DFT code, 17 runs (285 atoms): 39 to 160 s each on one H100.", "r²SCAN relaxation in our DFT code, 8 runs (285 atoms): 15 to 32 s each on one H100.", "r²SCAN single point with a search for lower states in our DFT code, 3 runs (285 atoms): 13 to 15 s each on one H100.", "HISS single point with a search for lower states in our DFT code, 7 runs (285 atoms): 53 to 125 s each on one H100.", "HISS single point with a search for lower states in our DFT code (285 atoms): 607 s on 32 vCPUs (AMD EPYC).", "TASK single point with a search for lower states in our DFT code, 7 runs (285 atoms): 13 to 42 s each on one H100.", "TASK single point with a search for lower states in our DFT code (285 atoms): 132 s on 16 vCPUs (AMD EPYC).", "HSE06 relaxation in our DFT code (570 atoms): 684 s on 60 vCPUs (Intel Xeon)."]}